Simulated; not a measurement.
{"material": "amorphous SiO₂/largely crystalline HfO₂ with an oxide layer of In", "family": "dipole layers between amorphous silica and largely crystalline hafnia", "design": {"dopant": "In", "codopant": null, "share": 50}, "added_cations_1e14_per_cm2": {"In": 7.26}, "method": "Learned potentials made this structure. NEP89 quenched the two films, and PET-MAD relaxed them, and then, with every mass set to 25 u, melted the middle of the stack at 5000 K, held it at 3200 K for 4.5 ps, cooled it to 1400 K in 9 ps and then to 100 K, and relaxed it. r²SCAN at 500 eV (PAW, Γ point, dipole correction) then relaxed it for up to 12 steps, towards 0.12 eV/Å. Atoms tagged 0 stayed where the potentials put them, and those tagged 2 moved as one body. The undoped stacks' and crystalline oxides' values were calculated beforehand in the DFT code, with the same PAW files. A threshold shift is the vacuum step of a blank, which is the same stack with a layer of HfO₂, less this stack's.", "check_against_measurements": "This method missed its check: for six elements, differences between mean shifts were 0.32 V off, where 0.25 was allowed and predicting no change gives 0.44. That supports a large change's direction, and not its size. The other quantities are unchecked. No measured shift was compared for In.", "limits": "There is no silicon channel, gate metal or fixed charge, and the layer was put at the interface by hand. The potentials have no explicit long-range electrostatics. PET-MAD's energies favour large dipoles more than r²SCAN's do, so it probably exaggerates differences between layers. The slab's free faces can set its gap. The melt's height is fixed by an assumed volume for each oxide, which the added thickness mostly repeats.", "note": "This is one small glass. Its step scatters from glass to glass by 0.6 to 1.2 V, depending on the layer, so only the mean of many is a prediction. A state's shares are as the DFT code divides it among the atoms, and another division would give other shares.", "zero_of_the_shifts": "The blank only adds HfO₂ to HfO₂, which should shift nothing, yet its vacuum step lies 0.26 ± 0.05 V from that of the stack with no layer, for an unknown cause. So the zero of these shifts is unsure by about that much, and those from the blank were mostly more negative than the measured ones. This layer's mean shift is negative from the blank and positive from the stack with no layer, so the calculation doesn't show which way it moves a threshold.", "threshold_shift_of_all_cells_V": {"mean": -0.026, "standard_error": 0.066, "cells": 124, "mean_from_the_stack_with_no_layer": 0.25}, "r2SCAN": {"vacuum_step_hafnia_less_silica_eV": -1.356, "slab_gap_eV": 2.428, "highest_filled_state_shares": {"O": 0.96, "Si": 0.0, "Hf": 0.04, "In": 0.0}, "lowest_empty_state_shares": {"O": 0.56, "Si": 0.04, "Hf": 0.04, "In": 0.36}, "threshold_shift_V": -0.647, "largest_force_left_eV_per_angstrom": 0.1, "dopants": {"In": {"effective_coordination_number": 4.44, "oxygen_bond_angstrom": 2.11, "share_of_its_oxygens_on_Si": 0.69, "share_of_its_oxygens_on_Hf": 0.59}}, "Si_O_Si_bridges": 35, "oxygens_on_one_Si": 26, "O_O_bonds": 0}, "structure_from_the_learned_potentials": {"cell_angstrom": [10.5, 10.5, 30.0], "elements": "O O Si O Si Si Si O O O O Si O O O O O O O Si O Si O Si O Si Si O O Si O Si O O O O O Si O O Si O Si Si O O Si O O O O Si Si O O O Si O Si O O O O O O O O Si O Si Si O Hf O O Hf O Hf O O Hf O Hf O O O O O Hf Hf O O Hf O O O O Hf O O Hf O O O O O O O Hf Hf O O O O Hf O Hf O Hf Hf O O Hf Hf Hf O O Hf O O Hf O Hf O O O O Hf O Hf O O O O O O In O In O In In O In O O O In O In In O O O", "tags": "01110001101101101001010101101101101111000100010111111011000110001001110122111111122221211221121121211211112212212122222112221121222221112211212111111111111111111111", "positions_angstrom": [[1.367, 3.552, 9.342], [9.659, 2.792, 12.09], [6.954, 4.745, 9.848], [4.919, 3.971, 12.868], [2.68, 0.043, 7.546], [1.785, 3.06, 7.845], [7.221, 2.867, 6.23], [3.151, 8.163, 13.545], [9.045, 8.816, 11.168], [1.906, 1.447, 7.778], [6.805, 9.85, 11.894], [2.73, 7.691, 12.09], [5.672, 4.278, 8.934], [6.642, 0.072, 14.498], [5.796, 6.356, 13.668], [3.459, 10.0, 8.892], [0.514, 6.322, 13.524], [0.466, 3.497, 6.92], [2.461, 7.602, 8.872], [1.939, 2.955, 17.074], [6.526, 1.433, 5.829], [0.525, 10.422, 13.749], [8.234, 2.994, 7.582], [7.933, 9.939, 10.75], [9.153, 5.465, 6.852], [6.087, 5.063, 12.674], [6.296, 0.449, 12.97], [6.089, 9.77, 7.063], [8.597, 0.92, 10.669], [3.287, 1.133, 13.241], [8.081, 5.749, 9.171], [0.132, 9.165, 11.184], [3.744, 1.922, 14.652], [5.876, 3.805, 6.443], [3.447, 3.53, 16.832], [1.19, 8.135, 11.783], [6.313, 5.51, 11.128], [8.218, 2.288, 11.447], [10.291, 7.312, 8.166], [7.688, 7.738, 7.641], [4.943, 3.433, 7.754], [7.108, 1.842, 12.573], [8.811, 6.591, 7.973], [9.366, 3.856, 6.7], [3.839, 0.305, 6.399], [3.759, 8.314, 11.013], [5.399, 0.698, 6.795], [1.302, 3.952, 13.078], [8.678, 7.247, 14.439], [10.371, 9.21, 18.915], [2.086, 0.256, 13.976], [10.265, 7.366, 14.492], [3.488, 8.372, 17.519], [5.242, 8.067, 8.853], [7.691, 3.418, 10.442], [6.261, 7.524, 15.872], [3.756, 8.474, 9.424], [8.5, 3.417, 5.311], [6.584, 8.789, 8.23], [2.698, 1.821, 11.947], [5.434, 1.256, 17.605], [1.533, 9.385, 7.25], [3.312, 3.668, 7.543], [7.314, 9.8, 9.279], [4.682, 0.428, 12.828], [0.505, 9.265, 9.643], [5.182, 1.82, 7.986], [6.801, 2.177, 17.892], [7.474, 4.625, 13.425], [1.883, 5.459, 13.335], [1.046, 8.33, 8.429], [0.269, 10.494, 12.139], [8.482, 9.671, 23.155], [4.984, 0.607, 24.682], [2.896, 5.506, 14.604], [1.393, 0.249, 19.254], [1.431, 1.711, 20.673], [4.842, 5.046, 17.956], [8.473, 6.118, 17.316], [1.478, 6.952, 20.817], [10.269, 3.038, 20.361], [10.229, 5.539, 22.873], [1.478, 4.42, 23.159], [3.232, 0.283, 22.87], [3.23, 5.531, 22.864], [5.096, 1.698, 20.902], [10.232, 0.288, 22.862], [3.49, 9.244, 16.142], [2.027, 5.44, 19.562], [6.732, 7.007, 24.255], [1.48, 0.605, 24.683], [0.102, 8.978, 14.357], [10.239, 4.84, 17.045], [1.477, 3.048, 24.633], [0.663, 6.201, 18.317], [1.935, 1.323, 17.248], [4.977, 3.049, 24.637], [7.39, 5.85, 15.074], [3.23, 3.005, 22.677], [10.061, 1.324, 19.189], [5.383, 0.191, 19.63], [8.479, 5.859, 24.689], [1.512, 9.514, 20.946], [1.329, 4.24, 20.996], [3.366, 0.739, 19.33], [9.343, 3.929, 18.596], [10.23, 8.262, 22.676], [6.731, 8.26, 22.672], [7.957, 5.218, 19.308], [10.232, 7.009, 24.261], [4.981, 5.858, 24.678], [4.726, 9.407, 21.038], [10.232, 3.012, 22.675], [8.628, 4.193, 20.966], [3.232, 7.004, 24.252], [3.231, 8.257, 22.668], [10.232, 1.756, 24.257], [6.733, 0.288, 22.865], [6.732, 1.754, 24.26], [3.349, 2.426, 20.628], [5.662, 4.861, 16.082], [8.482, 0.606, 24.683], [1.481, 9.671, 23.154], [3.231, 1.754, 24.261], [10.268, 8.048, 20.682], [6.222, 6.204, 18.816], [8.48, 8.301, 24.628], [3.178, 8.228, 20.522], [4.98, 8.299, 24.626], [8.483, 3.047, 24.631], [4.98, 4.416, 23.158], [6.732, 5.535, 22.867], [8.481, 4.423, 23.16], [8.469, 9.402, 17.157], [7.247, 1.388, 19.273], [4.735, 8.944, 18.381], [1.483, 8.299, 24.627], [4.982, 9.67, 23.154], [3.732, 4.024, 19.467], [8.61, 10.358, 19.208], [1.483, 5.858, 24.684], [1.303, 3.699, 18.384], [6.726, 3.009, 22.68], [8.926, 9.641, 21.008], [2.297, 8.763, 18.559], [3.699, 6.54, 19.599], [1.193, 2.929, 11.212], [6.474, 3.709, 18.366], [8.304, 0.29, 15.587], [10.013, 1.019, 14.507], [9.864, 7.781, 17.506], [6.584, 8.037, 17.783], [7.891, 1.948, 16.744], [4.27, 3.942, 14.8], [8.919, 6.876, 19.884], [0.309, 6.881, 15.952], [3.751, 6.819, 17.037], [4.357, 7.307, 14.91], [9.064, 4.495, 15.413], [10.011, 3.265, 14.11], [3.82, 0.76, 16.388], [2.637, 6.046, 12.016], [0.884, 3.456, 15.93], [6.928, 9.327, 19.334]]}, "structure_after_r2SCAN": {"cell_angstrom": [10.5, 10.5, 30.0], "elements": "O O Si O Si Si Si O O O O Si O O O O O O O Si O Si O Si O Si Si O O Si O Si O O O O O Si O O Si O Si Si O O Si O O O O Si Si O O O Si O Si O O O O O O O O Si O Si Si O Hf O O Hf O Hf O O Hf O Hf O O O O O Hf Hf O O Hf O O O O Hf O O Hf O O O O O O O Hf Hf O O O O Hf O Hf O Hf Hf O O Hf Hf Hf O O Hf O O Hf O Hf O O O O Hf O Hf O O O O O O In O In O In In O In O O O In O In In O O O", "tags": "01110001101101101001010101101101101111000100010111111011000110001001110122111111122221211221121121211211112212212122222112221121222221112211212111111111111111111111", "positions_angstrom": [[1.367, 3.552, 9.342], [9.652, 2.898, 12.086], [6.937, 4.779, 9.856], [5.041, 4.11, 12.96], [2.68, 0.043, 7.546], [1.785, 3.06, 7.845], [7.221, 2.867, 6.23], [3.208, 8.318, 13.568], [9.066, 8.935, 11.22], [1.906, 1.447, 7.778], [6.786, 9.961, 11.902], [2.759, 7.817, 12.132], [5.672, 4.278, 8.934], [6.655, 0.206, 14.525], [5.867, 6.529, 13.687], [3.459, 10.0, 8.892], [0.532, 6.515, 13.588], [0.466, 3.497, 6.92], [2.461, 7.602, 8.872], [1.989, 3.212, 17.118], [6.526, 1.433, 5.829], [0.536, 10.643, 13.715], [8.234, 2.994, 7.582], [7.918, 10.004, 10.755], [9.153, 5.465, 6.852], [6.18, 5.217, 12.719], [6.306, 0.564, 12.992], [6.089, 9.77, 7.063], [8.58, 0.986, 10.654], [3.324, 1.344, 13.275], [8.081, 5.749, 9.171], [0.155, 9.284, 11.194], [3.778, 2.115, 14.691], [5.876, 3.805, 6.443], [3.5, 3.777, 16.87], [1.231, 8.302, 11.84], [6.351, 5.578, 11.142], [8.231, 2.351, 11.445], [10.291, 7.312, 8.166], [7.688, 7.738, 7.641], [4.943, 3.433, 7.754], [7.151, 1.936, 12.603], [8.811, 6.591, 7.973], [9.366, 3.856, 6.7], [3.839, 0.305, 6.399], [3.781, 8.367, 11.014], [5.399, 0.698, 6.795], [1.232, 4.13, 13.115], [8.729, 7.495, 14.503], [10.471, 9.496, 18.964], [2.091, 0.481, 13.958], [10.316, 7.601, 14.535], [3.57, 8.635, 17.552], [5.242, 8.067, 8.853], [7.67, 3.458, 10.442], [6.315, 7.753, 15.911], [3.756, 8.474, 9.424], [8.5, 3.417, 5.311], [6.584, 8.789, 8.23], [2.777, 2.094, 11.995], [5.485, 1.552, 17.62], [1.533, 9.385, 7.25], [3.312, 3.668, 7.543], [7.314, 9.8, 9.279], [4.692, 0.589, 12.861], [0.505, 9.265, 9.643], [5.182, 1.82, 7.986], [6.869, 2.451, 17.879], [7.59, 4.833, 13.473], [1.872, 5.611, 13.392], [1.046, 8.33, 8.429], [0.308, 10.663, 12.09], [8.593, 9.975, 23.204], [5.095, 0.91, 24.731], [2.911, 5.661, 14.638], [1.481, 0.55, 19.31], [1.534, 2.007, 20.723], [4.932, 5.312, 18.008], [8.546, 6.416, 17.367], [1.574, 7.238, 20.876], [10.371, 3.335, 20.421], [10.341, 5.843, 22.922], [1.589, 4.724, 23.208], [3.343, 0.587, 22.919], [3.342, 5.834, 22.913], [5.212, 2.006, 20.912], [10.343, 0.592, 22.911], [3.508, 9.474, 16.155], [2.118, 5.745, 19.608], [6.843, 7.31, 24.304], [1.591, 0.909, 24.732], [0.147, 9.203, 14.348], [10.328, 5.115, 17.089], [1.589, 3.351, 24.682], [0.749, 6.488, 18.368], [1.985, 1.579, 17.307], [5.088, 3.352, 24.686], [7.447, 6.099, 15.134], [3.341, 3.308, 22.726], [10.139, 1.615, 19.275], [5.468, 0.485, 19.652], [8.59, 6.163, 24.738], [1.612, 9.808, 21.0], [1.435, 4.534, 21.04], [3.456, 1.039, 19.37], [9.426, 4.226, 18.648], [10.342, 8.566, 22.725], [6.842, 8.564, 22.721], [8.047, 5.507, 19.367], [10.343, 7.313, 24.31], [5.092, 6.161, 24.727], [4.818, 9.712, 21.066], [10.343, 3.316, 22.724], [8.73, 4.501, 21.022], [3.343, 7.308, 24.301], [3.342, 8.56, 22.717], [10.344, 2.059, 24.306], [6.844, 0.591, 22.914], [6.843, 2.057, 24.309], [3.453, 2.716, 20.674], [5.715, 5.109, 16.115], [8.594, 0.909, 24.732], [1.592, 9.974, 23.203], [3.343, 2.057, 24.31], [10.366, 8.34, 20.736], [6.3, 6.476, 18.868], [8.592, 8.604, 24.678], [3.272, 8.517, 20.589], [5.092, 8.602, 24.675], [8.594, 3.351, 24.68], [5.092, 4.719, 23.207], [6.843, 5.839, 22.916], [8.593, 4.726, 23.21], [8.568, 9.681, 17.201], [7.338, 1.658, 19.245], [4.848, 9.249, 18.34], [1.595, 8.603, 24.676], [5.094, 9.973, 23.203], [3.832, 4.319, 19.52], [8.7, 10.63, 19.245], [1.594, 6.162, 24.733], [1.387, 3.98, 18.436], [6.837, 3.312, 22.729], [9.018, 9.924, 21.054], [2.408, 9.051, 18.62], [3.794, 6.845, 19.644], [1.181, 3.059, 11.258], [6.561, 3.979, 18.378], [8.324, 0.511, 15.594], [10.011, 1.235, 14.46], [9.964, 8.057, 17.561], [6.694, 8.296, 17.821], [7.918, 2.217, 16.688], [4.33, 4.137, 14.859], [9.018, 7.173, 19.911], [0.381, 7.143, 15.995], [3.817, 7.068, 17.084], [4.419, 7.502, 14.946], [9.103, 4.76, 15.49], [9.911, 3.508, 14.11], [3.869, 0.977, 16.435], [2.63, 6.178, 12.069], [0.907, 3.695, 15.99], [7.014, 9.606, 19.374]]}, "run_times": ["melt and quench of 2 cells with the learned potential PET-MAD, 64 runs (164 atoms): 2,241 to 4,167 s each on 4 vCPUs (AMD EPYC, Intel Xeon).", "r²SCAN relaxation, 127 runs (164 atoms): 98 to 1,196 s each on 16 vCPUs (AMD EPYC, Intel Xeon).", "HSE06 single point, 4 runs (164 atoms): 420 to 508 s each on 16 vCPUs (AMD EPYC)."]}